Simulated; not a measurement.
{"formula": "Y2SnC", "space_group": "R-3m", "property": "Mössbauer parameters", "of": {"nucleus": "119Sn"}, "method": {"name": "r²SCAN", "program": "dft", "known_error": "In our tests its isomer shifts missed 27 measured ones by 0.12 mm/s on average, and its splittings were typically a quarter off, and too large for tin(II)."}, "notes": ["The parameters are for atoms at rest. Velocities are for the γ ray of 23.87 keV. The splitting has the sign of eQVzz, for the excited level's tabulated quadrupole moment Q of −132 mb (Stone, IAEA, INDC(NDS)-0833, 2021).", "The isomer shift is against CaSnO₃ or SnO₂, from the density at the nucleus by a straight line that is fitted to the measured shifts of 27 sites. How well it ranks similar crystals hasn't been tested.", "Spin–orbit coupling is left out, which can move the gradients at and beside Sn. In our tests it moved some heavy elements' by next to nothing, and Bi's in Bi₂Se₃ by over half."], "values": {"sites": {"Sn": {"isomer_shift_mm_per_s": 2.27, "quadrupole_splitting_mm_per_s": 3.37, "Vzz_1e21_V_per_m2": -40.6, "asymmetry": 0, "Vzz_axis": "along c"}}}, "structure": {"cell": {"a": 3.635, "c": 23.573}, "sites": [["Y", "6c", 0, 0, 0.2236], ["Sn", "3a", 0, 0, 0], ["C", "3b", 0, 0, 0.5]], "relaxed_in": "r²SCAN", "starting_structure": "a calculated one from the Alexandria database"}, "ground_state": {"method": "r²SCAN", "program": "dft", "energy_above_hull_meV_per_atom": 73, "magnetic_order": "none"}, "notes_on_the_results": {"notes": ["By Löwdin's projections, Sn's valence shell holds 1.53 s and 2.89 p electrons, of which the p orbital along the axis of Vzz holds 1.30 electrons, and the two across it 0.79 each on average. These counts move charge from anions to cations, so they compare only between sites with like neighbours, and to about 0.03 electron. In our tests such counts followed large changes of a gradient, but not always those of about 10%. In a few test crystals an s electron was worth about +3.6 mm/s of shift, and a p electron −0.4."]}, "run_times": {"this_property": ["r²SCAN single point with electric field gradients, 2 runs (4 atoms): 9 s (5,488 k-points) and 16 s (12,500 k-points) on 16 vCPUs (Intel Xeon).", "r²SCAN single point (4 atoms, 2,700 k-points): 36 s on 4 vCPUs (Intel Xeon).", "Together these used 9.1 vCPU-minutes."]}}